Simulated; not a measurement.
{"formula": "C6H6O5S", "space_group": "P2_1/c", "property": "Bader charges", "method": {"name": "r²SCAN+rVV10, with Bader's analysis of the density", "program": "our DFT code", "known_error": "In our tests on over 100 crystals, our DFT code's and VASP's mean charges of an element differed by 0.01 e in the median, and by about 0.3 e at most, in perchlorates, where our DFT code's match a calculation with all the electrons."}, "notes": ["Sites are numbered by element in the order of the structure's list, and are given only where an element's atoms differ by 0.05 e or more.", "A Bader charge is not an oxidation state: in a salt it's usually smaller, and in an alloy it also counts how the atoms share the space.", "Our own script averages the atoms' charges, and gives any maximum of the density on a bond between two like atoms of a non-metal or metalloid to those atoms.", "The remaining notes are on the crystal's structure and ground state.", "In a crystal of molecules, the gap in r²SCAN+rVV10 was typically 35 to 45% narrower than by G₀W₀ in our tests."], "values": {"mean_charges_e": {"C": 0.49, "H": 0.32, "O": -1.25, "S": 1.43}, "charges_of_unlike_sites_e": {"C1": 1.66, "C2": 0.02, "C3": -0.23, "C4": -0.25, "C5": 1.69, "C6": 0.04, "H1": 0.66, "H2": 0.66, "H3": 0.17, "H4": 0.15, "H5": 0.15, "H6": 0.12, "O1": -1.21, "O2": -1.33, "O3": -1.22, "O4": -1.23, "O5": -1.26}, "mean_basin_volumes_Å3": {"C": 9.5, "H": 4.3, "O": 16.8, "S": 14.3}}, "structure": {"cell": {"a": 5.626, "b": 17.635, "c": 9.3, "beta": 126.53}, "sites": [["C", "4e", 0.0266, 0.0278, 0.2733], ["C", "4e", 0.2073, 0.0072, 0.7231], ["C", "4e", 0.2622, 0.0812, 0.7521], ["C", "4e", 0.2752, 0.1402, 0.0155], ["C", "4e", 0.397, 0.6953, 0.188], ["C", "4e", 0.4377, 0.199, 0.1167], ["H", "4e", 0.1008, 0.7434, -0.0308], ["H", "4e", 0.2717, 0.1149, 0.3471], ["H", "4e", 0.2501, 0.0875, 0.0658], ["H", "4e", 0.3292, 0.5278, 0.1916], ["H", "4e", 0.4287, 0.1101, 0.7479], ["H", "4e", 0.4483, 0.2509, 0.0581], ["O", "4e", 0.0987, 0.0969, 0.3425], ["O", "4e", 0.115, 0.2224, 0.7353], ["O", "4e", 0.1417, 0.5048, 0.7129], ["O", "4e", 0.2222, 0.7534, 0.1028], ["O", "4e", 0.4165, 0.6424, 0.1087], ["S", "4e", 0.0485, 0.1466, 0.7797]], "relaxed_in": "r²SCAN+rVV10", "starting_structure": "a measured one from the Crystallography Open Database"}, "ground_state": {"method": "r²SCAN+rVV10", "program": "our DFT code", "energy_above_hull_meV_per_atom": 269, "magnetic_order": "none"}, "notes_on_the_results": {"notes": ["The basins leave out 2% of the cell, where the density is under 0.001 electrons per bohr³.", "The remaining notes are on the crystal's structure and ground state.", "Its volume ends 6% smaller than in the measured structure from which it began. The calculation leaves out thermal and zero-point expansion."]}, "run_times": {"this_property": ["Our DFT code, r²SCAN+rVV10 single point with Bader charges (72 atoms, 64 k-points): 61 s on 16 vCPUs (Intel Xeon)."]}}